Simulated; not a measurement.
{"series": "Adsorption of H2S and the thiols, RSH, on bare α-Al₂O₃(0001), beyond DFT", "what_changes": "the group R", "about": "These values are gathered from the members' own records, and the series may have further members that aren't given here. A pair of members is compared in the methods that have both. The methods disagree on it if two put it in opposite orders, each by more than any stated margin, and it's otherwise too close to tell if one is within that margin. Signs are counted likewise. A percentage is null where the mean size is within the margin. Agreement between methods doesn't show that they're right.", "quantities": [{"quantity": "adsorption energy, in eV", "methods_and_checks": ["Plane-wave PAW DFT, with one adsorbate in a periodic slab's cell. A learned potential proposed the poses, r²SCAN+rVV10 relaxed the best, and the other functionals took its lowest structure, which they relaxed again on metals and left as it was elsewhere, so another form may be lower in them. Each value is for the lowest structure found in which the adsorbate stays whole, counted from the clean slab and the free adsorbate, and is negative for binding. A member that reacted in every start, or in effect in its lowest structure, is missing. Reactions weren't searched for and no barrier was calculated, so a member with no remark on a lower product may be only metastable too. Members can also differ in their cell, as each one's coverage shows, and unlike surfaces in their slab's thickness and in how fully they're ended. The methods beyond DFT are single points on r²SCAN+rVV10's structures. The RPA takes the whole slab and PBEsol's orbitals, and rSE adds renormalised single excitations. A CCSD(T)-corrected value is RPA+rSE's on the slab, or failing that r²SCAN+rVV10's, plus CCSD(T)'s difference from it on a capped cluster."], "members": [{"member": "H2S", "note": "0.7 per nm²; S bonded to the surface's Al at 2.44 Å, hydrogen-bonded; the search also met a lower product of a reaction, at -1.61 eV in r²SCAN+rVV10; in r²SCAN+rVV10 its class is unchecked against measurements; in RPA+rSE its class passed our check against measurements", "RPA+rSE": -0.96, "RPA": -0.82, "r²SCAN+rVV10": -1.02, "rev-vdW-DF2": -0.93, "RPBE-D3": -0.93, "HSE06-D3": -1.08, "ωB97M-V": -0.93}, {"member": "EtSH", "note": "0.7 per nm²; S bonded to the surface's Al at 2.42 Å; in r²SCAN+rVV10 its class is unchecked against measurements; in RPA+rSE its class passed our check against measurements", "RPA+rSE": -1.36, "RPA": -1.19, "r²SCAN+rVV10": -1.42, "rev-vdW-DF2": -1.29, "RPBE-D3": -1.34, "HSE06-D3": -1.54, "ωB97M-V": -1.39}], "agreement": {"margin": 0.05, "all methods": {"on_each_member's_sign": {"agree": 2, "disagree": 0}, "on_each_pair's_order": {"agree": 1, "disagree": 0}}, "RPA against RPA+rSE": {"on_each_member's_sign": {"agree": 2, "disagree": 0}, "on_each_pair's_order": {"agree": 1, "disagree": 0}, "mean_difference": 0.155, "mean_absolute_difference_as_percent_of_the_mean_size": 13.4, "mean_absolute_difference_in_changes_between_members_as_percent_of_their_mean_size": 7.5}, "r²SCAN+rVV10 against RPA+rSE": {"on_each_member's_sign": {"agree": 2, "disagree": 0}, "on_each_pair's_order": {"agree": 1, "disagree": 0}, "mean_difference": -0.06, "mean_absolute_difference_as_percent_of_the_mean_size": 5.2, "mean_absolute_difference_in_changes_between_members_as_percent_of_their_mean_size": 0.0}, "rev-vdW-DF2 against RPA+rSE": {"on_each_member's_sign": {"agree": 2, "disagree": 0}, "on_each_pair's_order": {"agree": 1, "disagree": 0}, "mean_difference": 0.05, "mean_absolute_difference_as_percent_of_the_mean_size": 4.3, "mean_absolute_difference_in_changes_between_members_as_percent_of_their_mean_size": 10.0}, "RPBE-D3 against RPA+rSE": {"on_each_member's_sign": {"agree": 2, "disagree": 0}, "on_each_pair's_order": {"agree": 1, "disagree": 0}, "mean_difference": 0.025, "mean_absolute_difference_as_percent_of_the_mean_size": 2.2, "mean_absolute_difference_in_changes_between_members_as_percent_of_their_mean_size": 2.5}, "HSE06-D3 against RPA+rSE": {"on_each_member's_sign": {"agree": 2, "disagree": 0}, "on_each_pair's_order": {"agree": 1, "disagree": 0}, "mean_difference": -0.15, "mean_absolute_difference_as_percent_of_the_mean_size": 12.9, "mean_absolute_difference_in_changes_between_members_as_percent_of_their_mean_size": 15.0}, "ωB97M-V against RPA+rSE": {"on_each_member's_sign": {"agree": 2, "disagree": 0}, "on_each_pair's_order": {"agree": 1, "disagree": 0}, "mean_difference": 0.0, "mean_absolute_difference_as_percent_of_the_mean_size": 2.6, "mean_absolute_difference_in_changes_between_members_as_percent_of_their_mean_size": 15.0}}}]}